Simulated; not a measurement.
{"formula": "MgAg2ZnGa2", "space_group": "P2_1/m", "property": "Bader charges", "method": {"name": "r²SCAN, with Bader's analysis of the density", "program": "our DFT code", "known_error": "In our tests on over 100 crystals, our DFT code's and VASP's mean charges of an element differed by 0.01 e in the median, and by about 0.3 e at most, in perchlorates, where our DFT code's match a calculation with all the electrons."}, "notes": ["Sites are numbered by element in the order of the structure's list, and are given only where an element's atoms differ by 0.05 e or more.", "A Bader charge is not an oxidation state: in a salt it's usually smaller, and in an alloy it also counts how the atoms share the space.", "Our own script averages the atoms' charges, and gives any maximum of the density on a bond between two like atoms of a non-metal or metalloid to those atoms.", "Electrons between the atoms, as in an electride, count as an atom's unless the density has a maximum there."], "structure": {"cell": {"a": 6.597, "b": 5.169, "c": 6.925, "beta": 112.02}, "sites": [["Mg", "2e", 0.1657, 0.25, 0.3408], ["Ag", "2e", 0.6904, 0.25, 0.4485], ["Ag", "2e", 0.9386, 0.25, 0.8917], ["Zn", "2e", 0.5146, 0.25, 0.7237], ["Ga", "4f", 0.2805, 0.5037, 0.8821]], "relaxed_in": "r²SCAN", "starting_structure": "a calculated one from the Alexandria database"}, "values": {"mean_charges_e": {"Mg": 1.55, "Ag": -0.68, "Zn": -0.1, "Ga": -0.05}, "charges_of_unlike_sites_e": {"Ag1": -0.65, "Ag2": -0.71}, "mean_basin_volumes_Å3": {"Mg": 7.8, "Ag": 24.2, "Zn": 17.2, "Ga": 18.0}}, "ground_state": {"method": "r²SCAN", "program": "our DFT code", "energy_above_hull_meV_per_atom": 83, "magnetic_order": "none"}, "run_times": {"this_property": ["Our DFT code, r²SCAN single point with Bader charges (12 atoms, 420 k-points): 15 s on 16 vCPUs (AMD EPYC)."]}}